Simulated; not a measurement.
{"formula": "Ti2MnFe3", "space_group": "R-3m", "property": "optical response and colour of a metal", "method": {"name": "r²SCAN", "program": "dft", "known_error": "In our tests on 21 metals, its reflectance near 633 nm missed the measured one by 4 percentage points in the median, but by 19 to 28 in copper, TiN and AuAl₂, and in an earlier test by 38 in VN."}, "notes": ["The spectrum is that of independent particles, without local fields or spin–orbit coupling. The free electrons' damping isn't calculated, but taken as 0.1 eV. The transitions between bands are smeared by 0.1 eV, and their lifetimes, which would smooth peaks and dips, are left out.", "A reflectance is a flat surface's at normal incidence, and the colour is that of its mirror reflection in daylight. They and ε are means over polarisations. The film is free-standing and has that mean ε, and the sunlight is AM1.5G. The sphere is far smaller than the wavelength, and a value for a range is a mean over photon energy. The dip is the lowest clear local minimum from 390 to 750 nm, and its place is only rough.", "These are the figures of the magnetic order that is given, and can change much with that order. The plasma energy and colour can be far off if the moments are false.", "The lowest plasmon is taken as the first energy at which ε₁ rises through zero with an ε₂ under 2, or under 5 if that zero is sharp. The strongest peak of energy loss can lie far higher. Over 8 eV ε₁ often grazes zero, so the plasmon can be many eV wide, and another zero could have counted. Its energy hasn't been tested against measurement.", "The remaining notes are on the crystal's structure and ground state.", "r²SCAN can give a metal moments that are too large, or that the real one lacks, and can choose the wrong order."], "structure": {"cell": {"a": 4.806, "c": 12.108}, "sites": [["Ti", "6c", 0, 0, 0.3755], ["Mn", "3a", 0, 0, 0], ["Fe", "9d", 0.5, 0, 0.5]], "relaxed_in": "r²SCAN", "starting_structure": "a guess, made by putting other elements into a known structure and scaling its cell"}, "values": {"unscreened_plasma_energy_of_free_electrons_eV": 3.53, "least_unscreened_plasma_energy_over_polarisations_eV": 3.33, "polarisation_of_plasmon_and_onset": "none, as they are those of the mean ε", "lowest_plasmon_eV": 9.56, "interband_onset_eV": null, "reflectance_percent": {"450 nm": 52, "550 nm": 62, "633 nm": 64, "650 nm": 64}, "permittivity_at_633_nm": {"ε1": -4.8, "ε2": 33}, "dip_in_reflectance": {"wavelength_nm": 400, "reflectance_percent": 49}, "interband_ε2": {"0.5 eV": 48, "0.75 eV": 58, "1 eV": 39, "1.25 eV": 34, "1.5 eV": 38, "2 eV": 32, "3 eV": 15, "5 eV": 8.3}, "plasmonic_quality_−ε1/ε2_at_633_nm": 0.14, "colour_CIELAB": {"L*": 83, "a*": -1, "b*": 9, "C*": 9}, "sunlight_absorbed_by_an_opaque_piece_percent": 39, "daylight_through_a_10_nm_film_percent": 17, "width_of_hyperbolic_range_eV": 0.0, "absorption_of_a_small_sphere_in_water_um2_per_um3": {"400 to 700 nm": 13, "700 to 1350 nm": 3.6}, "mean_interband_ε2_from_800_to_2500_nm": 43}, "ground_state": {"method": "r²SCAN", "program": "dft", "energy_above_hull_meV_per_atom": 0, "magnetic_order": "ferrimagnetic"}, "notes_on_the_results": {"notes": ["The free electrons' plasma energy is 3.53 eV (3.6 across c and 3.3 along c). The mean ε₁ first rises through zero at 0.46 eV, but with an ε₂ of 59 that is too damped to count as a plasmon. The lowest zero that is sharp, or has little loss, is the plasmon at 9.56 eV.", "Up to 8 eV, the mean ε₂ of the transitions between bands has local peaks of 61 at 0.7 eV, 18 at 3.7 eV and 3.9 at 7.4 eV. It is already over 1 at 0.3 eV, the lowest energy that is looked at, so no onset is given. A clear window, in which it stays under 1 just above the plasmon, is looked for only where the plasmon lies under 5 eV.", "The absorption of a small sphere of it in water has no strong, clear peak between 0.5 and 5 eV, but rises to 52 μm² per μm³ by 5 eV. The sphere's plasmon needs ε₁ near −3.5 and a small ε₂.", "From 3.40 eV to 3.64 eV, ε₁ is negative for one polarisation and positive for another, and that is the widest of several such stretches. But to count as hyperbolic it has to be larger in size than ε₂ in both, and no such range is 0.05 eV wide. Within that stretch it comes nearest at 3.60 eV, where ε is −0.83 + 17i across c and 1.2 + 19i along c."]}, "run_times": {"this_property": ["r²SCAN single point with independent-particle optics (6 atoms, 10×10×10 k-mesh, 104 bands, k·p interpolation between the k-points, spin-polarised): 2.2 min on 4 vCPUs (Intel Xeon)."]}}